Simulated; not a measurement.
{"formula": "Ti2Ni2InSb", "space_group": "I-42d", "property": "effective masses", "method": {"name": "r²SCAN without spin–orbit coupling or phonons, as the bare bands' conductivity masses, averaged over each edge's carriers at 300 K", "program": "The DFT code and BoltzTraP2 26.3.1", "known_error": "We have no test on the edges of a gap that may lie between d levels, whose masses depend strongly on the functional."}, "notes": ["A carrier's mass is the harmonic mean over directions.", "The distance to the next band is the least at one k-point, among the states within 0.1 eV of the edge.", "Spin–orbit coupling splits a degenerate valence top, and can make the holes' density-of-states mass lighter.", "The remaining notes are on the crystal's structure and ground state.", "In an intermetallic compound, boride, carbide or silicide of a transition metal, the gap in r²SCAN can be too wide as well as too narrow."], "structure": {"cell": {"a": 5.901, "c": 11.818}, "sites": [["Ti", "8c", 0, 0, 0.2461], ["Ni", "8d", 0.2599, 0.25, 0.125], ["In", "4a", 0, 0, 0], ["Sb", "4b", 0, 0, 0.5]], "relaxed_in": "r²SCAN", "starting_structure": "a calculated one from the Open Quantum Materials Database"}, "values": {"electron_mass_mₑ": 0.91, "electron_masses_by_direction_mₑ": {"in the ab plane": 0.93, "along c": 0.88}, "electron_density_of_states_mass_mₑ": 1.9, "effective_density_of_conduction_states_at_300_K_per_cm3": 6.6e+19, "conduction_bottom_at": "Γ", "distance_to_the_next_conduction_band_eV": 0.0, "hole_mass_mₑ": 1.5, "hole_masses_by_direction_mₑ": {"in the ab plane": 1.4, "along c": 1.5}, "hole_density_of_states_mass_mₑ": 5.5, "effective_density_of_valence_states_at_300_K_per_cm3": 3.2e+20, "valence_top_at": "Γ", "distance_to_the_next_valence_band_eV": 0.0}, "ground_state": {"method": "r²SCAN", "program": "dft", "energy_above_hull_meV_per_atom": 0, "magnetic_order": "none"}, "notes_on_the_results": {"notes": ["Two bands meet at the valence top, to within 5 meV.", "The remaining notes are on the crystal's structure and ground state.", "An estimate puts this formula's other structure higher. It rests on a stored DFT result in the DFT code's r²SCAN."]}, "run_times": {"this_property": ["r²SCAN single point with band energies (12 atoms, 147 k-points, bands at 30 k-points): 23 s on 4 vCPUs (AMD EPYC).", "r²SCAN single point with band energies, 5 runs (12 atoms, 147 k-points): from 23 s (bands at 249 k-points) to 43 s (bands at 320 k-points) on 16 vCPUs (AMD EPYC), summing to 2.6 min.", "BoltzTraP2, band interpolation and Boltzmann transport (12 atoms, 9 bands, 682 irreducible k-points): 20 s on 4 vCPUs (Intel Xeon).", "Together these used 45 vCPU-minutes."]}}